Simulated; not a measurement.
{"formula": "Rb2Li5B7O14", "space_group": "Ama2", "property": "Pockels effect", "method": {"name": "r²SCAN perturbation theory for χ⁽²⁾, the Raman tensors, the Born charges and the vibrations at Γ, in a clamped cell at 0 K and at low optical frequency", "program": "The DFT code, with our own scripts for combining those by Veithen, Gonze and Ghosez's formula", "known_error": "In our tests on ten bulk crystals with gaps over 1.5 eV in r²SCAN, a main entry was typically 16% from the measured one and 0.6 to 1.3 times it, but three or four times off against films of AlN and GaN, and other entries were rougher."}, "notes": ["r is in Voigt's notation, with x, y and z along a, b and c. Symmetry gives the entries that aren't listed, and all change sign in the inverted crystal.", "Each largest value is over all polarisations of the light and directions of the field. The field's sense, which isn't given, is the one that makes r positive, and its parts' signs follow that.", "A field E changes the refractive index n by −n³rE/2.", "The remaining notes are on the crystal's structure and ground state.", "The gap in r²SCAN is typically 20 to 30% too narrow, by our tests."], "structure": {"cell": {"a": 20.637, "b": 13.455, "c": 4.399}, "sites": [["Rb", "8c", 0.1551, 0.1939, 0], ["Li", "4b", 0.25, 0.3364, 0.5039], ["Li", "8c", 0.0113, 0.084, 0.9859], ["Li", "8c", 0.0629, 0.4842, 0.9825], ["B", "4b", 0.25, 0.098, 0.4981], ["B", "8c", 0.0066, 0.1996, 0.5084], ["B", "8c", 0.1262, 0.4308, 0.5104], ["B", "8c", 0.1895, 0.4363, 0.0066], ["O", "4b", 0.25, 0.1974, 0.4957], ["O", "4b", 0.25, 0.3914, 0.9079], ["O", "8c", 0.0078, 0.2181, 0.8258], ["O", "8c", 0.0186, 0.1091, 0.4115], ["O", "8c", 0.072, 0.4784, 0.4198], ["O", "8c", 0.1334, 0.4049, 0.8172], ["O", "8c", 0.1758, 0.4013, 0.321], ["O", "8c", 0.1919, 0.0457, 0.4987]], "relaxed_in": "r²SCAN", "starting_structure": "a measured one from the Crystallography Open Database"}, "values": {"largest_r_pm_per_V": 0.63, "largest_n3r_pm_per_V": 2.44, "largest_n3r_over_the_permittivity_along_the_field_pm_per_V": 0.39, "of_the_largest_r": {"light_polarised": "along b", "field": "along c", "electrons_part_pm_per_V": 0.28, "ions_part_pm_per_V": 0.35, "clamped_permittivity_along_the_field": 6.19, "vibrations_that_give_most": [{"frequency_cm-1": 38, "part_pm_per_V": 0.2, "kinetic_energy": "57% on Rb, 31% on O and 11% on B"}]}, "r_pm_per_V": {"r23": 0.63, "r42": 0.4, "r13": 0.33, "r33": -0.22, "r51": 0.03}, "electrons_parts_pm_per_V": {"r23": 0.28, "r42": 0.28, "r13": 0.28, "r33": -0.38, "r51": 0.27}, "ions_parts_pm_per_V": {"r23": 0.35, "r42": 0.12, "r13": 0.06, "r33": 0.16, "r51": -0.24}, "refractive_indices_for_light_polarised": {"along a": 1.55, "along b": 1.567, "along c": 1.573}}, "ground_state": {"method": "r²SCAN", "program": "dft", "energy_above_hull_meV_per_atom": 0, "magnetic_order": "none"}, "notes_on_the_results": {"notes": ["The electrons' response keeps r²SCAN's own gap, which is about 5.0 eV on its k-mesh, though a mesh can miss the band edges. The cell is clamped, as above its acoustic resonances, so the part that a piezoelectric strain adds is left out.", "An assumed error of 0.06 eV/Å² in the force constants could change the largest r by about 0.12 pm/V.", "The product n³r is largest for about the same light and field as r.", "The ratio of n³r to the clamped permittivity along the field is largest for about the same light and field as r."]}, "run_times": {"this_property": ["r²SCAN DFPT Raman tensors and χ⁽²⁾ with their ground state (56 atoms, 16 k-points, 25-point k-mesh for the density and further k-points of its own for the field's response): 2.7 min on 16 vCPUs (Intel Xeon).", "r²SCAN DFPT Γ-point phonons, permittivity and Born charges with their ground state (56 atoms, 24 k-points, further k-points of its own for the field's response): 3.5 min on 16 vCPUs (Intel Xeon).", "Together these used 1.7 vCPU-hours."]}}